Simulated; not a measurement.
{"formula": "GaBr3", "space_group": "P2_1/c", "property": "relaxed structure and ground state", "method": {"name": "r²SCAN+D3", "program": "dft", "in_general": "The crystal is relaxed with density functional theory in a plane-wave PAW code, using r²SCAN+D3, with spin. That is r²SCAN, a meta-GGA functional, with the D3(BJ) correction for dispersion forces. DFT starts from a learned potential's guess (PET-MAD or PET-OMat) where that lies near the starting structure, and from the starting structure too where the guess goes far. A few collinear magnetic orders are tried wherever a moment survives, and the relaxation keeps the starting symmetry unless such an order lowers it. All this is at 0 K, for perfectly ordered crystals, without zero-point energy, spin–orbit coupling or a Hubbard U. D3 adds an attraction between pairs of atoms, whose strength goes by their elements and their numbers of neighbours. It is used with Becke–Johnson damping and without its three-body term. D4 has one, but its pair terms differ too, since they depend on charges and have other fitted numbers. In the binding between layers, chains or molecules, that difference outweighed the triples in about half of 38 crystals that we compared. For some elements the pairs' strength can change abruptly with the number of neighbours, which put steps of up to 75 meV per atom in the energies of their measured crystals as we scaled the cells. Such steps turned up with Cr, Mn, Fe, Co, Ni, Ge, Mo, Tc, Ru, Pd, In, Sn, W, Re, Tl and Pb, though seldom with some of them."}, "structure": {"cell": {"a": 8.855, "b": 5.599, "c": 10.975, "beta": 107.81}, "sites": [["Ga", "4e", 0.2008, 0.0021, 0.0496], ["Br", "4e", 0.001, 0.7247, 0.3842], ["Br", "4e", 0.3288, 0.2473, 0.4522], ["Br", "4e", 0.3307, 0.7463, 0.7106]], "relaxed_in": "r²SCAN+D3", "starting_structure": "a measured one from the Crystallography Open Database", "before_relaxation": {"space_group": "P2_1/c", "cell": {"a": 8.874, "b": 5.637, "c": 11.006, "beta": 107.81}, "sites": [["Ga", "4e", 0.2005, 0.0022, 0.0496], ["Br", "4e", 0.0014, 0.7233, 0.385], ["Br", "4e", 0.3276, 0.2485, 0.4531], ["Br", "4e", 0.3297, 0.7439, 0.7096]]}}, "values": {"volume_Å3_per_atom": 32.38, "density_g_per_cm3": 3.97, "formation_energy_eV_per_atom": -0.922, "band_gap_eV": 3.76, "least_direct_gap_eV": 3.78, "magnetic_order": "none"}, "measured": ["Measured at an unlisted temperature: a = 8.874 Å, b = 5.637 Å, c = 11.006 Å and β = 107.81° (Zeitschrift für Kristallographie 219, 88, 2004; COD 8103998). The relaxed volume is 1.2% smaller. In the measured cell, the relaxed fractional coordinates put every atom within 0.02 Å of its measured place."], "notes_on_the_results": {"notes": ["Relaxed GaBr₃: space group P2_1/c, 16 atoms in the primitive cell, 32.38 Å³ per atom, 3.97 g/cm³", "Neighbours: Ga has 4 Br (2 at 2.27 and 2 at 2.46 Å) [GaBr₄ tetrahedron, angles 93 to 123°]. Br1 has 2 Ga at 2.46 Å (87° apart). Br2 has 1 Ga at 2.27 Å. Br3 has 1 Ga at 2.27 Å. The shortest Ga–Ga distance is 3.39 Å.", "The strongest bonds, judged by their lengths, form separate Ga₂Br₆ groups, and the shortest contact between those is Br–Br at 3.83 Å.", "Formation energy: −0.922 eV per atom, from α-Ga (space group Cmce) and solid Br₂ (space group Cmce).", "Magnetism: no moments survive from a start with parallel spins.", "Band gap (r²SCAN+D3): 3.76 eV, indirect, from a point near k = (0.28, 0.33, 0.37) to Γ. The least direct gap is 3.78 eV, at Γ. Here k is in the reciprocal axes of the conventional cell."]}, "run_times": {"this_calculation": ["r²SCAN+D3 single point (16 atoms, 24 k-points, spin-polarised): 13 s on 4 vCPUs (AMD EPYC).", "r²SCAN+D3 relaxation, 2 runs (16 atoms): 7 s (80 k-points, 2 steps) and 9 s (24 k-points, 7 steps) on 16 vCPUs (AMD EPYC).", "r²SCAN+D3 single point with band energies, 2 runs (16 atoms, 24 k-points): 5 s (bands at 26 k-points) and 12 s (bands at 61 k-points) on 16 vCPUs.", "r²SCAN+D3 single point with band energies (16 atoms, 24 k-points, bands at 15 k-points): 11 s on 4 vCPUs (AMD EPYC).", "s-dftd3, D3 dispersion energies at several volumes (16 atoms): 1 s on 4 vCPUs (AMD EPYC).", "Together these used 10 vCPU-minutes."]}}